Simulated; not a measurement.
{"formula": "ZrAg2", "space_group": "I4/mmm", "property": "plasma frequency and Fermi velocity", "method": {"name": "r²SCAN", "program": "The DFT code and BoltzTraP2 26.3.1", "known_error": "In our tests on 28 metals, its plasma frequencies missed the measured ones by 13% in the median and were mostly too high, most of all in the magnets Fe and FeSn, at 1.7 and 2.6 times the measured."}, "notes": ["BoltzTraP2 interpolated the bands from 420 irreducible k-points. The sums over the Fermi surface are at 300 K, without spin–orbit coupling. The plasma frequency is Drude's, unscreened. All electrons are taken to have one mean free path λ, which isn't calculated. Correlations that make electrons heavier are left out.", "These are the figures of the magnetic order that is given, and can change much with that order.", "The remaining notes are on the crystal's structure and ground state.", "A real form can lie above another if it is made at high pressure or temperature. DFT can also misrank two forms, as r²SCAN puts rutile above anatase, and hcp Co above bcc.", "r²SCAN can give a metal moments that are too large, or that the real one lacks, and can choose the wrong order."], "caution": "The crystal's structure or ground state is in some doubt; see the notes after the results.", "structure": {"cell": {"a": 3.537, "c": 9.062}, "sites": [["Zr", "2a", 0, 0, 0], ["Ag", "4e", 0, 0, 0.3276]], "relaxed_in": "r²SCAN", "starting_structure": "a calculated one from the Materials Project"}, "values": {"plasma_frequency_eV": 2.97, "rms_fermi_velocity_1e5_m_per_s": 4.71, "resistivity_times_mean_free_path_1e-16_ohm_m2": 27.0, "lowest_plasma_frequency_eV": 2.36, "highest_plasma_frequency_eV": 3.24, "resistivity_times_mean_free_path_along_best_axis_1e-16_ohm_m2": 22.3, "resistivity_times_mean_free_path_along_worst_axis_1e-16_ohm_m2": 46.4}, "ground_state": {"method": "r²SCAN", "program": "dft", "energy_above_hull_meV_per_atom": 37, "magnetic_order": "antiferromagnetic"}, "notes_on_the_results": {"notes": ["The plasma frequency is 3.24 eV in the ab plane and 2.36 along c, with a root mean square of 2.97.", "The resistivity times λ is 22.3 × 10⁻¹⁶ Ω m² in the ab plane and 46.4 along c, with a harmonic mean of 27.0.", "The remaining notes are on the crystal's structure and ground state.", "Another structure of this formula, one from Alexandria in space group P6/mmm, lies 17 meV per atom below the crystal."]}, "run_times": {"this_property": ["r²SCAN single point with band energies, 5 runs (6 atoms, 2,000 k-points, spin-polarised): from 11 s (bands at 75 k-points) to 18 s (bands at 320 k-points) on 16 vCPUs (AMD EPYC), summing to 77 s.", "BoltzTraP2, band interpolation and Boltzmann transport, 3 runs (6 atoms): from 4 s (8 bands, 75 irreducible k-points) to 5 s (10 bands, 420 irreducible k-points) on 4 vCPUs (AMD EPYC), summing to 13 s.", "Together these used 21 vCPU-minutes."]}}